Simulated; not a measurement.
{"formula": "BaGeSiS4", "space_group": "P2_1/m", "property": "point defect", "of": {"defect": "S vacancy", "site": ["S", "4f", 0.2857, 0.5049, 0.5933]}, "method": {"name": "HSE06 supercell at one k-point, with the atoms held where r²SCAN+rVV10 left them after a search in PBEsol, and corrected for its size", "program": "VASP 6.6.1, with our DFT code for the band gap and the permittivities, and pydefect 0.10.1 for the correction", "known_error": "Seven anion vacancies' levels were 0.5 eV from measured ones on average."}, "notes": ["Only the nearest neighbours are listed, so longer bonds may be left out.", "The remaining notes are on the crystal's structure and ground state.", "The gap in r²SCAN+rVV10 is typically 20 to 30% too narrow, by our tests."], "caution": "Some of these results are doubtful; see the notes after them.", "values": {"host_band_gap_eV": 3.4, "stable_charges": [2, 0, -1, -2], "further_charges_may_be_stable": true, "transition_levels": [{"charges": "+2/0", "above_valence_band_eV": 1.38, "below_conduction_band_eV": 2.02}, {"charges": "0/-1", "above_valence_band_eV": 2.87, "below_conduction_band_eV": 0.53}, {"charges": "-1/-2", "above_valence_band_eV": 3.22, "below_conduction_band_eV": 0.18}]}, "structure": {"cell": {"a": 7.4, "b": 6.544, "c": 7.726, "beta": 108.05}, "sites": [["Ba", "2e", 0.0119, 0.25, 0.2468], ["Ge", "2e", 0.4877, 0.25, 0.2361], ["Si", "2e", 0.3089, 0.25, 0.7722], ["S", "2e", 0.0718, 0.25, 0.8645], ["S", "2e", 0.585, 0.25, 0.9694], ["S", "4f", 0.2857, 0.5049, 0.5933]], "relaxed_in": "r²SCAN+rVV10", "starting_structure": "a calculated one from the Alexandria database"}, "ground_state": {"method": "r²SCAN+rVV10", "program": "our DFT code", "energy_above_hull_meV_per_atom": 30, "magnetic_order": "none"}, "notes_on_the_results": {"notes": ["Charges from +2 to −2 were calculated, in a supercell of 56 atoms whose images lie 11.0 Å apart. There, at one k-point, VASP relaxed 15 defect structures with PBEsol, and then, with r²SCAN+rVV10, the best at each charge that the defect held. A relaxation stops, often at its first step in the second functional, once it is predicted to gain under 4 meV more in the first or 8 meV in the second, and that gain is counted. One that runs out of steps may have up to 50 meV left. The size correction (after Kumagai and Oba) uses a static permittivity of 7.6 to 13.4 by axis. Of three sites it is on the one that is lowest at a charge of +2, by 1.02 and 1.16 eV in PBEsol. Its other charges were started only there, and on another site its levels may differ.", "VASP then ran HSE06 on five of the defect's structures and on the perfect cell, with the atoms held. Those are the states that were stable in r²SCAN or might become so, and the hybrid hasn't tested any other charge. The valence-band top is the perfect cell's highest level, moved by r²SCAN's step from its k-point to the true top, and the gap of 3.4 eV is HSE06's by our DFT code.", "As the Fermi level rises through the gap, the defect's charge seems to go from +2 to 0, then −1, then −2. (+2/0) lies 1.38 eV above the valence-band top and 2.02 eV below the conduction-band bottom. It takes more than one electron at once (negative U), and there the charge +1 lies 0.73 eV higher. (0/−1) lies 2.87 eV above the valence-band top and 0.53 eV below the conduction-band bottom. (−1/−2) lies 3.22 eV above the valence-band top and 0.18 eV below the conduction-band bottom.", "Counting from the valence-band top, the study from r²SCAN+rVV10's energies, in the same gap, has (+2/0) at 1.26 eV; (0/−1) at 2.83 eV; (−1/−2) at 3.20 eV.", "At a charge of +2, one Si atom nearby moves 1.1 Å away from the site, and then has 4 S at 2.07 to 2.29 Å. At a charge of 0, its nearest Si (at first 2.14 Å away) moves about 0.2 Å inwards, and its nearest Ge (at first 2.40 Å away) moves about 0.45 Å inwards. At a charge of −1, with one unpaired electron and 62% of the atoms' spin on one Ge, one Ge atom nearby moves 1.0 Å towards the site, and then has 1 S at 2.42 Å and 1 Si at 2.44 Å. At a charge of −2, one Ge atom nearby moves 1.1 Å towards the site, and then has 1 Si at 2.33 Å and 1 S at 2.51 Å.", "So near the conduction-band bottom, and at so high a charge, (−1/−2) may not lie in the gap at all, given the error of the correction for the cell's size.", "The study in r²SCAN has these doubts, which the hybrid hasn't tested. A separate search, for the crystal's doping limits, found this defect lower, with a formation energy at the valence-band top of 7.19 eV at a charge of −2, though perhaps on another site. So a stable charge or a level may be missing or wrong here.", "In the study in r²SCAN, the last electron at a charge of −2 is bound hardly more deeply, if at all, than one that traps itself in the perfect crystal, which gains 0.25 eV with its self-interaction avoided. So it may belong or pass to the host, and that charge may not be stable. HSE06 often makes so wide a gap too narrow, by a few tenths of an eV or, in the widest, by over 2 eV, so levels may lie further from one edge or both than is given, and one just inside the true gap may be missed."]}, "run_times": {"this_property": ["Our DFT code, r²SCAN single point (14 atoms, 24 k-points): 8 s on 4 vCPUs (Intel Xeon).", "Our DFT code, r²SCAN single point (14 atoms, 120 k-points): 7 s on 16 vCPUs (Intel Xeon).", "Our DFT code, r²SCAN single point with band energies, 2 runs (14 atoms, 24 k-points): 7 s (bands at 40 k-points) and 20 s (bands at 85 k-points) on 16 vCPUs (Intel Xeon).", "Our DFT code, r²SCAN single point with band energies, 3 runs (14 atoms): from 15 s (24 k-points, bands at 20 k-points) to 22 s (24 k-points, bands at 36 k-points) on 4 vCPUs (Intel Xeon), summing to 54 s.", "Our DFT code, HSE06 single point with band energies (14 atoms, 24 k-points, bands at 4 k-points): 6.1 min on 16 vCPUs (Intel Xeon).", "Our DFT code, r²SCAN DFPT Γ-point phonons, permittivity and Born charges with their ground state (14 atoms, 40 k-points, 144-point k-mesh for the field's response in a reduced basis): 6.1 min on 16 vCPUs (Intel Xeon).", "pydefect, finite-size charge corrections, 20 runs: 2 to 4 s each on 4 vCPUs, summing to 53 s.", "Its runs, timed or not, include those on the perfect crystal, and the semilocal search for the defect's structures."]}}